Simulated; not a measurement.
{"formula": "LaCu3Mn4O12", "space_group": "Im-3", "property": "Bader charges", "method": {"name": "r²SCAN+U (U = 3 eV on Cu and 1.7 eV on Mn), with Bader's analysis of the density", "program": "our DFT code", "known_error": "In our tests on over 100 crystals, our DFT code's and VASP's mean charges of an element differed by 0.01 e in the median, and by about 0.3 e at most, in perchlorates, where our DFT code's match a calculation with all the electrons."}, "notes": ["A Bader charge is not an oxidation state: in a salt it's usually smaller, and in an alloy it also counts how the atoms share the space.", "Our own script averages the atoms' charges, and gives any maximum of the density on a bond between two like atoms of a non-metal or metalloid to those atoms.", "Electrons between the atoms, as in an electride, count as an atom's unless the density has a maximum there.", "The remaining notes are on the crystal's structure and ground state.", "r²SCAN+U can choose the wrong magnetic order, or give one to a crystal that really has none."], "caution": "The crystal's structure or ground state is in some doubt; see the notes after the results.", "structure": {"cell": {"a": 7.321}, "sites": [["La", "2a", 0, 0, 0], ["Cu", "6b", 0, 0.5, 0.5], ["Mn", "8c", 0.25, 0.25, 0.25], ["O", "24g", 0, 0.1822, 0.302]], "relaxed_in": "r²SCAN+U (U = 3 eV on Cu and 1.7 eV on Mn)", "starting_structure": "a calculated one from the Alexandria database"}, "values": {"mean_charges_e": {"La": 2.13, "Cu": 1.23, "Mn": 1.97, "O": -1.14}, "mean_basin_volumes_Å3": {"La": 15.1, "Cu": 9.4, "Mn": 6.8, "O": 10.5}}, "ground_state": {"method": "r²SCAN+U", "program": "our DFT code", "energy_above_hull_meV_per_atom": 0, "magnetic_order": "ferrimagnetic"}, "notes_on_the_results": {"notes": ["The remaining notes are on the crystal's structure and ground state.", "The crystal comes out as a metal with its U, which suits insulators: a U favours moments, and an order of charges or orbitals that would open a gap can be missed."]}, "run_times": {"this_property": ["Our DFT code, r²SCAN+U single point with Bader charges (20 atoms, 8×8×8 k-mesh, spin-polarised): 28 s on 16 vCPUs (AMD EPYC)."]}}